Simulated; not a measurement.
{"formula": "Pr2Mn3Sb4S12", "space_group": "P-1", "property": "surface energy and band edges", "of": {"face": "(0 1 -1)", "terminations": ["S, with Mn at 0.91 Å beneath it as cut", "Sb, with S at 0.77 Å beneath it as cut"]}, "method": {"name": "r²SCAN on a slab", "program": "our DFT code"}, "notes": ["The cut isn't flat, but goes round some atoms.", "The cut breaks 5.1 Mn–S (2.50 to 2.71 Å) and 3.4 Sb–S (2.64 to 2.71 Å) bonds per nm², for the two new faces together.", "The slab's two sides differ, so its energy and stress are their means, and any pair of numbers is in the order of the terminations.", "The slab is bare and stoichiometric. A learned potential (PET-OMat) chose its cut.", "The values leave out spin–orbit coupling.", "The remaining notes are on the crystal's structure and ground state.", "Pr is calculated as trivalent, with its 4f electrons held in the core, so their moment and levels are left out. Its PAW file is pslibrary's, regenerated with an added f projector that was set by agreement with VASP.", "The ground state's values with spin–orbit coupling are our DFT code's without it, plus the changes that VASP finds in r²SCAN, since our DFT code can't add it with our PAW files that hold 4f electrons in the core.", "r²SCAN can choose the wrong magnetic order, or give one to a crystal that really has none."], "caution": "Some of these results are doubtful; see the notes after them.", "structure": {"cell": {"a": 3.925, "b": 10.238, "c": 12.189, "alpha": 93.56, "beta": 98.19, "gamma": 100.91}, "sites": [["Pr", "2i", 0.1187, 0.3441, 0.861], ["Mn", "1a", 0, 0, 0], ["Mn", "2i", 0.2297, 0.9952, 0.3831], ["Sb", "2i", 0.2702, 0.7378, 0.8199], ["Sb", "2i", 0.4735, 0.6653, 0.4494], ["S", "2i", 0.0953, 0.4722, 0.6493], ["S", "2i", 0.136, 0.0842, 0.1967], ["S", "2i", 0.1847, 0.8629, 0.5442], ["S", "2i", 0.2633, 0.439, 0.1038], ["S", "2i", 0.4139, 0.8223, 0.0224], ["S", "2i", 0.4864, 0.195, 0.709]], "relaxed_in": "r²SCAN", "starting_structure": "a measured one from the Crystallography Open Database", "slab": {"atoms": 126, "thickness_A": 24.2, "surface_cell": {"a": 7.85, "b": 15.42, "gamma": 76.2}}}, "values": {"mean_surface_energy_J_per_m2": null, "ionisation_energy_eV": null, "electron_affinity_eV": null}, "ground_state": {"method": "r²SCAN", "program": "our DFT code", "energy_above_hull_meV_per_atom": 9, "magnetic_order_without_4f_moments": "antiferromagnetic"}, "notes_on_the_results": {"notes": ["As cut, the slab has an electric field inside, from a polar cut or from charge that passes between its sides, and it wasn't relaxed. Another termination of this face needn't have one. Such a field tilts a slab's levels, and makes its energy depend on its thickness. So its figures are unreliable, and none is given as a value.", "The remaining notes are on the crystal's structure and ground state.", "The crystal's relaxation began in space group C2/m with 21 atoms in the primitive cell, and didn't keep that symmetry.", "Without a U, the gap in r²SCAN of a compound with moments on an open d shell can be several times too narrow."], "on_the_method": {"known_error": "None applies, since it gives no value."}}, "run_times": {"this_property": ["The learned potential PET-OMat, first guess at the structure, which DFT may not use (42 atoms): 8 s on 4 vCPUs (AMD EPYC).", "The learned potential PET-OMat, screening and relaxations of candidate slabs, 4 runs: from 1.9 min (at most 96 atoms, 1 face) to 10 min (at most 200 atoms, 9 faces) on 16 vCPUs (AMD EPYC), summing to 21 min.", "Our DFT code, r²SCAN relaxation in a fixed cell, 5 runs (spin-polarised, cell with vacuum): from 79 s (42 atoms, 6 k-points, 7 steps) to 9.7 min (126 atoms, 6 k-points, 8 steps) on 16 vCPUs (AMD EPYC), summing to 24 min.", "Our DFT code, r²SCAN relaxation in a fixed cell (252 atoms, 1 k-point, spin-polarised, cell with vacuum, 7 steps): 3.9 min on 32 vCPUs (AMD EPYC).", "Our DFT code, r²SCAN single point, 17 runs (spin-polarised): from 17 s (42 atoms, 18 k-points) to 6.1 min (126 atoms, 6 k-points, cell with vacuum) on 16 vCPUs, summing to 34 min.", "Our DFT code, r²SCAN single point, 2 runs (spin-polarised, cell with vacuum): 6.8 min (252 atoms, 4 k-points) and 27 min (126 atoms, 28 k-points) on 32 vCPUs (Intel Xeon).", "Our DFT code, r²SCAN single point with band energies (252 atoms, 4 k-points, bands at 8 k-points, spin-polarised, cell with vacuum): 26 min on 32 vCPUs (Intel Xeon).", "Our DFT code, r²SCAN single point with band energies, 3 runs (spin-polarised): from 21 s (42 atoms, 12 k-points, bands at 1 k-point) to 11 min (126 atoms, 8 k-points, bands at 17 k-points, cell with vacuum) on 16 vCPUs (AMD EPYC), summing to 15 min.", "Our DFT code, HSE06 single point with band energies (42 atoms, 6 k-points, bands at 3 k-points, spin-polarised): 16 min on 32 vCPUs (AMD EPYC).", "Our DFT code, HSE06 single point, out of memory, 2 runs (spin-polarised, cell with vacuum): 10 s (168 atoms, 1 k-point) and 19 s (84 atoms, 6 k-points) on 16 vCPUs (AMD EPYC).", "Our DFT code, HSE06 single point, unfinished (42 atoms, 6 k-points, spin-polarised, cell with vacuum): 10 h on 16 vCPUs (AMD EPYC).", "Together these used 228 vCPU-hours.", "These runs were for 4 cuts of its faces together."]}}